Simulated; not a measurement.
{"formula": "Ir2In2Ga", "space_group": "Ibam", "property": "relaxed structure and formation energy", "method": {"name": "r²SCAN", "program": "our DFT code", "known_error": "On alloys and other crystals with few anions or none in our tests, it missed measured formation enthalpies by 0.05 eV per atom and volumes by 1.5% on average. Its competing phases and elements may have used any of our builds. Put on one zero, their energies agreed within 0.13 meV per atom in nine of ten, but about one magnetic run in fifty ended in another state."}, "notes": ["A learned potential took the relaxation's first steps, and DFT finished it. No distortion of lower symmetry was looked for, except any that an order of spins or orbitals brings, so the crystal may be unstable against one.", "The values with spin–orbit coupling rest on a further run, with no atom moved. All the others leave it out. In our tests on six compounds, our DFT code and VASP differed by 0.01 eV per atom on average in the coupling's effect on the formation energy.", "The hull is built from a list of measured and predicted phases of these elements, in the same method. Most of those were relaxed by a learned potential and then loosely by DFT, which in a few left the potential's cell as it was.", "In our tests the cohesive energies of 22 transition metals missed by 0.4 eV per atom on average, and a compound carries its elements' errors in proportion.", "The states at the Fermi level are averaged over about 0.1 eV.", "The formation energy is relative to fcc Ir, tetragonal In and α-Ga."], "structure": {"cell": {"a": 6.779, "b": 10.612, "c": 5.028}, "sites": [["Ir", "8j", 0.1973, 0.4281, 0], ["In", "8j", 0.1576, 0.6916, 0], ["Ga", "4a", 0, 0, 0.25]], "relaxed_in": "r²SCAN", "before_relaxation": {"source": "a calculated one from the Alexandria database", "space_group": "Ibam", "cell": {"a": 6.852, "b": 10.666, "c": 5.089}, "sites": [["Ir", "8j", 0.1969, 0.4289, 0], ["In", "8j", 0.156, 0.6925, 0], ["Ga", "4a", 0, 0, 0.25]]}}, "values": {"formation_energy_eV_per_atom": -0.278, "energy_above_hull_meV_per_atom": 89, "cohesive_energy_eV_per_atom": 4.66, "band_gap_eV": 0.0, "states_at_fermi_level_per_eV_per_atom": 0.37, "unenhanced_sommerfeld_coefficient_mJ_per_K2_per_mol_of_atoms": 0.86, "density_g_per_cm3": 12.56, "volume_Å3_per_atom": 18.08, "magnetic_order": "none", "formation_energy_with_spin_orbit_eV_per_atom": -0.264, "band_gap_with_spin_orbit_eV": 0.0, "states_at_fermi_level_with_spin_orbit_per_eV_per_atom": 0.36, "dimensions_of_bonding": 3, "is_polar": false, "nearest_neighbours_Å": {"Ga–Ga": 2.51, "Ir–Ga": 2.52, "Ir–In": 2.7}, "neighbours": {"Ir": "2 Ga at 2.52 Å, 5 In at 2.70 to 2.83 Å and 3 Ir (2 at 2.94 and 1 at 3.08 Å)", "In": "5 Ir at 2.70 to 2.83 Å, 4 In (2 at 3.07 and 2 at 3.30 Å) and 2 Ga at 3.33 Å", "Ga": "2 Ga at 2.51 Å, 4 Ir at 2.52 Å and 4 In at 3.33 Å"}, "lowest_mixture_of_other_formulas": [{"formula": "IrIn2", "space_group": "Fm-3m", "share_of_atoms": 0.6, "formation_energy_eV_per_atom": -0.282, "structure_is_from": "Alexandria"}, {"formula": "IrGa", "space_group": "C2/m", "share_of_atoms": 0.4, "formation_energy_eV_per_atom": -0.441, "structure_is_by_analogy": true}], "energy_above_that_mixture_meV_per_atom": 67}, "notes_on_the_results": {"notes": ["The crystal lies 89 meV per atom above another structure of this formula, one from Alexandria in space group Immm. That structure has a formation energy of −0.368 eV per atom and 17.9 Å³ per atom, and is listed with 5 atoms in its primitive cell. On its own mesh of k-points, that structure's gap is zero in r²SCAN.", "The IrGa in the mixture lies 11 meV per atom below a measured form, which is in space group Pm-3m (COD 1523837).", "No lower state came from starting with parallel spins."]}, "run_times": {"relaxation_and_ground_state": ["The learned potential PET-MAD, first guess at the structure, which DFT may not use (10 atoms): 15 s on 4 vCPUs (AMD EPYC).", "Our DFT code, r²SCAN single point, 5 runs (10 atoms): from 11 s (192 k-points, spin-polarised, light settings) to 41 s (576 k-points) on 4 vCPUs, summing to 1.8 min.", "Our DFT code, r²SCAN relaxation (10 atoms, 240 k-points, 6 steps): 6 s on 16 vCPUs (AMD EPYC).", "Our DFT code, r²SCAN single point with band energies (10 atoms, 240 k-points, bands at 210 k-points): 8 s on 16 vCPUs (AMD EPYC).", "Our DFT code, r²SCAN single point with density of states (10 atoms, 135 k-points, 1,080-point k-mesh for the density of states): 20 s on 16 vCPUs (Intel Xeon).", "Our DFT code, r²SCAN+SOC single point with density of states (10 atoms, 135 k-points, 1,080-point k-mesh for the density of states): 21 s on 16 vCPUs (AMD EPYC).", "Together these used 23 vCPU-minutes."]}}